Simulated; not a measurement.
{"formula": "SrMgPaN3", "space_group": "P2_1/m", "property": "relaxed structure and formation energy", "method": {"name": "r²SCAN", "program": "dft", "known_error": "On compounds of Pa to Cm in our tests, with or without rVV10, it missed over 50 measured formation enthalpies by 0.07 to 0.08 eV per atom and 147 volumes by 2.2% on average. Its competing phases and elements may have used any of our builds. Put on one zero, their energies agreed within 0.13 meV per atom in nine of ten, but about one magnetic run in fifty ended in another state."}, "notes": ["A learned potential took the relaxation's first steps, and DFT finished it. No distortion of lower symmetry was looked for, except any that an order of spins or orbitals brings, so the crystal may be unstable against one.", "The values with spin–orbit coupling rest on a further run, with no atom moved. All the others leave it out. With Pa to Cm we haven't tested the coupling's effect on the formation energy against measurement, and it can differ much between functionals and between programs.", "The hull is built from a list of measured and predicted phases of these elements, in the same method. Most of those were relaxed by a learned potential and then loosely by DFT, which in a few left the potential's cell as it was.", "In our tests the cohesive energies of Th to Cm missed by up to 1 eV per atom.", "A label such as N1 counts that element's sites, in the structure's order.", "Our list of phases has no other structure of this formula, so none was compared.", "Few compounds of Pa have been made, so a missing competing phase is likelier than usual.", "Protactinium has no stable isotope, so this crystal is radioactive.", "The gap in r²SCAN is typically 20 to 30% too narrow, by our tests.", "With spin–orbit coupling a gap in r²SCAN is usually too narrow, so it needn't be nearer the real one than the gap without."], "values": {"formation_energy_eV_per_atom": -1.391, "energy_above_hull_meV_per_atom": 69, "cohesive_energy_eV_per_atom": 5.43, "band_gap_eV": 2.28, "gap_is_direct": false, "least_direct_gap_eV": 2.33, "density_g_per_cm3": 6.33, "volume_Å3_per_atom": 16.83, "magnetic_order": "none", "formation_energy_with_spin_orbit_eV_per_atom": -1.408, "band_gap_with_spin_orbit_eV": 2.06, "least_direct_gap_with_spin_orbit_eV": 2.11, "dimensions_of_bonding": 3, "is_polar": false, "nearest_neighbours_Å": {"Mg–N": 2.07, "Pa–N": 2.22, "Sr–N": 2.53}, "neighbours": {"Sr": "6 N at 2.53 to 2.93 Å [SrN₆ octahedron, uneven bonds, angles 76 to 112°]", "Mg": "4 N (1 at 2.07, 1 at 2.09 and 2 at 2.24 Å) [MgN₄, with angles of 93, 100, 108 and 157°]", "Pa": "6 N at 2.22 to 2.41 Å, 2 Mg at 3.11 Å and 4 Pa (2 at 3.59 and 2 at 3.63 Å) [PaN₆ octahedron, angles 76 to 110°]", "N1": "3 Mg (1 at 2.09 and 2 at 2.24 Å), 1 Pa at 2.31 Å and 2 Sr at 2.67 Å", "N2": "1 Mg at 2.07 Å, 2 Pa at 2.22 Å and 1 Sr at 2.53 Å", "N3": "3 Pa (1 at 2.39 and 2 at 2.41 Å) and 3 Sr (2 at 2.85 and 1 at 2.93 Å)"}, "shortest_distances_of_other_pairs_Å": {"Mg–Mg": 2.79, "Sr–Mg": 3.27, "Sr–Sr": 3.63, "Sr–Pa": 3.65}, "lowest_mixture_of_other_formulas": [{"formula": "Mg2PaN3", "space_group": "Immm", "share_of_atoms": 0.5, "formation_energy_eV_per_atom": -1.424, "structure_is_by_analogy": true}, {"formula": "Sr2PaN3", "space_group": "Fddd", "share_of_atoms": 0.5, "formation_energy_eV_per_atom": -1.497, "structure_is_from": "Alexandria"}], "energy_above_that_mixture_meV_per_atom": 69}, "structure": {"cell": {"a": 6.387, "b": 3.627, "c": 8.922, "beta": 102.19}, "sites": [["Sr", "2e", 0.1444, 0.25, 0.1927], ["Mg", "2e", 0.8365, 0.25, 0.4431], ["Pa", "2e", 0.368, 0.25, 0.8327], ["N", "2e", 0.043, 0.25, 0.6588], ["N", "2e", 0.5473, 0.25, 0.2853], ["N", "2e", 0.707, 0.25, 0.0083]], "relaxed_in": "r²SCAN", "before_relaxation": {"source": "a calculated one from the Alexandria database", "space_group": "P2_1/m", "cell": {"a": 6.424, "b": 3.642, "c": 8.972, "beta": 102.27}, "sites": [["Sr", "2e", 0.1453, 0.25, 0.1934], ["Mg", "2e", 0.8364, 0.25, 0.4425], ["Pa", "2e", 0.368, 0.25, 0.8334], ["N", "2e", 0.042, 0.25, 0.6598], ["N", "2e", 0.5472, 0.25, 0.2841], ["N", "2e", 0.7052, 0.25, 0.0088]]}}, "notes_on_the_results": {"notes": ["Through its 6 N, Sr shares edges with 4 Sr, 1 Mg and 5 Pa, and corners with 5 Mg and 3 Pa. Through its 4 N, Mg shares edges with 1 Sr, 2 Mg and 2 Pa, and corners with 5 Sr, 2 Mg (Mg–N–Mg 108°) and 1 Pa. Through its 6 N, Pa shares edges with 5 Sr, 2 Mg and 4 Pa, and corners with 3 Sr and 1 Mg.", "The formation energy is relative to fcc Sr (ferromagnetic in r²SCAN, unlike the real metal; the moments lower that metal by about 8 meV per Sr atom), hcp Mg, tetragonal Pa and N₂ molecules.", "No moments survive from a start with parallel spins.", "The band gap is indirect, from a point near k = (0.43, 0.47, −0.51) to the zone-boundary point k = (0.5, 0, 0). The least direct gap lies at a point near k = (0.5, 0.39, 0). Here k is in the reciprocal axes of the conventional cell."]}, "run_times": {"relaxation_and_ground_state": ["The learned potential PET-MAD, first guess at the structure, which DFT may not use (12 atoms): 14 s on 4 vCPUs (AMD EPYC).", "r²SCAN single point, 3 runs (12 atoms): from 9 s (30 k-points) to 22 s (168 k-points) on 4 vCPUs (Intel Xeon), summing to 49 s.", "r²SCAN relaxation (12 atoms, 48 k-points, 8 steps): 28 s on 4 vCPUs (Intel Xeon).", "r²SCAN single point with band energies (12 atoms, 48 k-points, bands at 118 k-points): 6 s on 16 vCPUs (Intel Xeon).", "r²SCAN single point with band energies, 2 runs (12 atoms, 48 k-points): 13 s (bands at 17 k-points) and 22 s (bands at 74 k-points) on 4 vCPUs (Intel Xeon).", "r²SCAN+SOC single point with band energies, 2 runs (12 atoms, 30 k-points): 5 s (bands at 13 k-points) and 6 s (with a search for the band edges over many further k-points) on 16 vCPUs (AMD EPYC).", "Together these used 13 vCPU-minutes."]}}